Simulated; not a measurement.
{"property": "adsorption energy", "adsorbate": "RuCp2", "adsorbate_name": "bis(cyclopentadienyl)ruthenium", "adsorbate_formula": "C10H10Ru", "surface": "bare amorphous Al₂O₃", "series": ["Adsorption of RuCp2 on bare Al₂O₃, changing its form and face", "Adsorption of RuCp2 on amorphous Al₂O₃, changing how the surface is ended"], "definition": "The energy of the slab with one adsorbate, less those of the relaxed clean slab and the free adsorbate, so that a negative one means binding. It has no zero-point, thermal or spin–orbit term.", "method": "Plane-wave PAW DFT in our DFT code, with a dipole correction and Gaussian smearing of 0.01 eV, extrapolated to none. r²SCAN+rVV10 relaxed the slabs at a cutoff of 570 eV with the Γ point. rev-vdW-DF2, RPBE-D3, HSE06-D3 and ωB97M-V are self-consistent single points on those structures, at 510 eV (570 for ωB97M-V). D3 is the dftd3 library's, with zero damping for RPBE and Becke–Johnson damping for HSE06. VASP 6.6.1 repeated the main single points at 600 eV, from two starts of the spins and with a free moment. The free adsorbate is in a box, at Γ, relaxed from a conformer that the learned potential OrbMol chose. Our DFT code's cutoffs are the middle of a smooth edge, and its single points have its search for lower electronic states. The slab's runs have no spin, and that with the adsorbate was tested for a magnetic state.", "slab": "The slab was cut from a glass that the learned potential PET-MAD-S 1.6 quenched from the melt, and that r²SCAN+rVV10 relaxed to zero stress. Its lower part is held, and carries three split water molecules. That potential placed the water, and annealed the slab, and r²SCAN+rVV10 then chose among several forms. Its cell has 36 Al, 57 O and 6 H, and one adsorbate on one side, which is 0.90 per nm².", "search": "The learned potential PET-MAD with D3 and another learned potential proposed poses from 240 starts and 48 further moves. DFT took a few steps in 14 trials, and went on to relax 3. The search was for the whole molecule, and didn't look for its reactions, whose products may lie much lower. A further search with PET-MAD, from 80 more starts, let the molecule's ligands slip on its metal, and DFT's trials include its best whole poses. Starts were put in contact, so a barrier may lie between the gas and a structure here.", "known_errors": "Against 25 measured energies of small molecules on bare MgO, TiO₂ and ZnO, r²SCAN+rVV10 passed our check. It missed them by 0.12 eV on average (20% of their mean), always binding too strongly, and changes between like cases by 0.08 eV (23%). The other methods' errors in the energies were 9% in rev-vdW-DF2, 17% in RPBE-D3, 24% in HSE06-D3 and 19% in ωB97M-V. None of those adsorbates had Ru, so this case counts as unchecked. In 76 adsorptions of molecules on silicon and, less often, its oxide and nitride, mostly weak ones, the mean differences from our values corrected to CCSD(T) were 8% (0.05 eV) for r²SCAN+rVV10, 10% for rev-vdW-DF2, 12% for ωB97M-V, 15% for RPBE-D3 and 17% for HSE06-D3. In 70 random cases, two searches that were at least as thorough as this one differed by over 0.05 eV in five (by up to 1.2 eV, or about 50%), and in a sixth only one of them found a minimum with the molecule whole. So a lower structure is missed in a few per cent or more. In 25 cases, 1.3 to 2 times the area moved the energy by 0.02 eV on average (1%), and 0.19 at most. In 27 cases on nine crystalline faces, a slab half as thick again moved it by 0.01 eV on average (1%) and 0.08 at most, but on rutile TiO₂(110) the thickness moved it by up to 0.3 eV (12%). ", "notes": ["This is one patch of 1.1 nm² of one glass, whose sites differ from each other and from other patches'."], "in_r²SCAN+rVV10": {"geometry": {"about": "A bond here is a distance within 0.4 Å of the sum of two covalent radii, or 0.3 Å with H.", "binding": "Its Ru is bonded to 1 Al of the surface. Within the slab 1 Al–O bond opened and 1 Al–O bond formed.", "bonds_to_the_surface": {"adsorbate Ru (which had bonds to 10 C) to surface Al (which had bonds to 4 O)": {"ang": [2.64], "bond_index_ICOBI": [0.35]}}, "height_of_its_lowest_C_over_the_outermost_O_ang": 0.99, "its_most_changed_bonds_free_and_adsorbed_ang": {"Ru–C": [[2.177, 2.234], [2.178, 2.228], [2.177, 2.216], [2.177, 2.212]], "C–C": [[1.429, 1.418], [1.429, 1.44], [1.429, 1.42], [1.429, 1.437]]}, "largest_move_in_the_slab_but_for_H_ang": {"Al": 0.88}, "shortest_distance_to_its_periodic_images_ang": 5.7}, "parts_of_the_energy_eV": {"straining_the_slab": 1.75, "straining_the_adsorbate": 0.32, "between_its_periodic_images_without_the_slab": -0.01, "joining_the_two_in_those_shapes": -3.24}, "rVV10's_term_within_the_whole_eV": -0.55, "bader_charges_e": {"net_on_the_adsorbate's_atoms": 0.1, "at_its_closest_bonds_before_and_after": {"adsorbate Ru (which had bonds to 10 C)": [0.67, 0.41], "surface Al (which had bonds to 4 O)": [2.56, 2.5]}}, "dipole_of_the_free_adsorbate_debye": 0.0, "shift_of_the_vacuum_level_on_adsorption_eV": -2.3, "other_relaxed_structures": [{"binding": "Its C is near enough to the surface's Al for a long or partial bond. Within the slab 1 Al–O bond formed.", "closest_bonds": ["adsorbate C (which had bonds to 2 C, 1 H and 1 Ru) to surface Al (which had bonds to 4 O), 2.49 Å"], "energy_from_the_same_zero_eV": -0.91}], "structure": {"about": "In Å, from the slab's nearest atom, with z along the outward normal.", "cell_ang": [[10.363, 0.0, 0.0], [-0.074, 10.699, 0.0], [0.0, 0.0, 31.0]], "adsorbate": ["Ru -3.68 -2.06 3.13", "C -5.73 -1.75 2.35", "C -5.47 -0.80 3.40", "C -5.21 -1.54 4.58", "C -5.31 -2.94 4.27", "C -5.63 -3.07 2.90", "H -6.16 -1.50 1.39", "H -5.47 0.27 3.28", "H -4.97 -1.12 5.55", "H -5.15 -3.75 4.96", "H -5.78 -3.99 2.36", "C -1.74 -1.09 3.50", "C -1.73 -1.56 2.16", "C -1.89 -2.99 2.19", "C -1.99 -3.39 3.55", "C -1.90 -2.21 4.36", "H -1.63 -0.06 3.81", "H -1.47 -0.95 1.30", "H -1.89 -3.68 1.35", "H -2.12 -4.40 3.89", "H -1.96 -2.19 5.44"], "nearest_atoms_of_the_slab": ["O 0.00 0.00 0.00", "O -2.72 -0.93 -0.62", "Al -3.97 -1.28 0.62", "O -4.58 0.32 0.47", "O -4.14 -2.89 -0.09", "O -2.04 -4.29 -1.38", "O -8.29 -2.02 -0.36", "O -1.66 -6.42 0.59", "O -7.20 0.83 0.02", "O -6.81 -4.56 -0.29", "Al -7.34 -0.57 -1.10", "Al -2.44 -2.55 -1.31", "O 0.73 -4.73 0.17", "O -5.76 -0.97 -1.62", "Al 0.55 -1.23 -1.06", "O -2.26 1.70 -0.19", "Al -0.56 1.50 -0.55", "Al -5.30 -3.85 -0.90", "O -0.61 -2.41 -1.60", "Al -0.11 -6.20 -0.16", "Al -5.57 1.85 0.20", "Al -3.48 0.66 -1.07", "O -4.51 2.91 1.17", "Al -8.40 -3.79 -0.55"]}}, "orbital_levels_from_the_vacuum_eV": {"about": "A thin slab's edges differ from a thick crystal's, and may be those of either face. An empty level within 1.2 eV of the vacuum is left out.", "r²SCAN+rVV10": {"clean_slab_over_the_whole_zone": {"highest_filled": -7.2, "lowest_empty": -2.87}, "free_adsorbate": {"highest_filled": -4.82}, "with_the_adsorbate_on_the_mesh": {"highest_filled": -5.04, "lowest_empty": -1.27, "shares_of_those_on_the_adsorbate": [0.0, 0.99]}}, "HSE06": {"clean_slab_over_the_whole_zone": {"highest_filled": -8.03, "lowest_empty": -2.64}, "free_adsorbate": {"highest_filled": -5.63}, "with_the_adsorbate_on_the_mesh": {"highest_filled": -5.87, "shares_of_those_on_the_adsorbate": [0.01]}}}, "runs_below": "They are those on the slab with its adsorbate, and any that ran out of memory. The references' had like inputs, and are left out with their warnings. The first steps were stopped after six on purpose, which our DFT code can call a failure.", "run_times": ["relaxations with a learned potential, and not DFT (120 atoms): 53 s on one shared H100.", "search for poses with the learned potential PET-MAD-S 1.6.0 and D3, 2 runs (120 atoms): 831 to 1,363 s each on 16 vCPUs (AMD EPYC, Intel Xeon).", "r²SCAN+rVV10 first steps from several poses in our DFT code, 4 runs (120 atoms): 173 to 807 s each on 8 vCPUs (AMD EPYC, Intel Xeon).", "r²SCAN+rVV10 relaxation in our DFT code, 4 runs (120 atoms): 68 to 864 s each on 8 vCPUs (AMD EPYC, Intel Xeon).", "r²SCAN+rVV10 single point in our DFT code, 2 runs (120 atoms): 166 to 399 s each on 8 vCPUs (AMD EPYC, Intel Xeon).", "rev-vdW-DF2 and RPBE single points in our DFT code (120 atoms): 34 s on 8 vCPUs (AMD EPYC).", "HSE06 single point in our DFT code (120 atoms): 316 s on 8 vCPUs (Intel Xeon).", "ωB97M-V single point in our DFT code (120 atoms): 631 s on 8 vCPUs (Intel Xeon)."]}